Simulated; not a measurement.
{"formula": "KGaUBr6", "space_group": "P-31c", "property": "refractive index and optical absorption", "method": {"name": "r²SCAN+U by independent particles, moved to HSE06's gap, without excitons, local fields, phonons or spin–orbit coupling", "program": "dft", "known_error": "We have no test on magnets, and in our tests on 54 other crystals with direct gaps over 1.2 eV, it missed the refractive index measured below the gap by 3% on average."}, "notes": ["In a magnet one shift for all transitions is crude, and those within an ion's own shell, which colour many such crystals, are missing. With uranium, spin–orbit coupling could lower the edge by anything from almost nothing to about 1.2 eV, and no value from this spectrum is corrected for that. If p, d or f levels of uranium form a band edge, spin–orbit coupling mixes them, which can brighten a weak or forbidden transition, though not one that parity forbids, and can shrink the spread between polarisations. r²SCAN+U misplaces the f levels of uranium, so the transitions from or to them are unreliable.", "Spin–orbit coupling, which is left out, splits a partly filled f shell, and may change the gap and this spectrum markedly.", "The onsets share the error of HSE06's gap. We have no test on such magnets, and in our tests on four magnetic dioxides of actinides HSE06 missed the measured gap by 0.3 eV on average.", "The remaining notes are on the crystal's structure and ground state.", "The ground state's moments on uranium are the spins alone, without the orbital moments that spin–orbit coupling brings. The real moments on uranium, and their order, may be quite different, or they may vanish.", "In our tests on UO₂, CeO₂ and CeF₃, the gap in r²SCAN+U was about 1 to 3 eV too narrow (against the measured gaps in Chen and Kaltsoyannis, J. Phys. Chem. C 126, 11426, 2022; Lukens et al., Chemical Science, 2023; and Itoh et al., Journal of Luminescence, 2009).", "With spin–orbit coupling a gap in r²SCAN+U is usually too narrow, so it needn't be nearer the real one than the gap without.", "r²SCAN+U can choose the wrong magnetic order, or give one to a crystal that really has none."], "caution": "Some of these results are doubtful; see the notes after them.", "values": {"refractive_index_at_long_wavelengths": 1.83, "electronic_permittivity": 3.34, "refractive_index_at_589_nm": 1.89, "refractive_index_at_589_nm_by_polarisation": {"across c": 1.92, "along c": 1.83}, "birefringence_at_long_wavelengths": 0.062, "birefringence_at_589_nm": 0.085, "abbe_number": null, "onset_of_direct_absorption_at_1_per_μm_eV": 2.64, "onset_above_band_gap_eV": 0.03, "onset_of_direct_absorption_at_10_per_μm_eV": 4.52, "direct_absorption_at_589_nm_per_μm": 0, "efficiency_of_an_ideal_solar_cell_0.5_μm_thick_by_direct_absorption_percent": 6.4}, "structure": {"cell": {"a": 7.708, "c": 13.552}, "sites": [["K", "2b", 0, 0, 0], ["Ga", "2c", "1/3", "2/3", 0.25], ["U", "2d", "2/3", "1/3", 0.25], ["Br", "12i", 0.0294, 0.378, 0.6312]], "relaxed_in": "r²SCAN+U (U = 1 eV on uranium)", "starting_structure": "a calculated one from the Alexandria database"}, "ground_state": {"method": "r²SCAN+U", "program": "dft", "energy_above_hull_meV_per_atom": 102, "magnetic_order": "ferromagnetic", "kind_of_order_is_decided_in_this_method": false}, "notes_on_the_results": {"notes": ["Every transition is moved up by 1.14 eV, which makes the least direct gap 2.64 eV, as in HSE06. The band gap in HSE06 is 2.60 eV, and without phonons nothing is absorbed between the two.", "The transition across r²SCAN+U's least direct gap, at Γ, is weak: its Kane energy 2|p|²/m is 0.01 eV, as a mean over polarisations (0.02 across c and 0.00 along c). Several states lie at each end, and the Kane energy is summed over those at one end. The first transition at that point whose mean Kane energy is 1 eV or more lies 2.43 eV higher.", "Some polarisation reaches 1 per μm at 2.64 eV, but from 3.54 to 3.81 eV none does, and only at 3.84 eV do they all. By axis, it is first reached at 2.64 eV across c and 3.84 eV along c. In between, the strongest absorption falls back to 0.02 per μm, at 2.99 eV.", "Up to 10 eV, the mean ε₂, smoothed by 0.1 eV, has 7 peaks, of which the lowest in energy and the most prominent are 0.19 at 3.3 eV, 2.7 at 5.2 eV, 4.1 at 5.8 eV and 5.0 at 7.7 eV.", "The mean index rises by 0.0785 from 656 to 486 nm, for an Abbe number of 11.3, which doesn't count, since the crystal absorbs at or near those wavelengths.", "Sunlight (AM1.5G) offers 5.0 mA/cm² above the band gap of 2.60 eV, of which a film 500 nm thick on a mirror, with no reflection at its front, absorbs 3.0. With only the radiative loss of a perfect absorber with that gap, a film's efficiency would be 6.4%.", "A weaker band lies below the main absorption, and the onset at 1 per μm may be either's.", "The remaining notes are on the crystal's structure and ground state.", "The magnetic order is undecided, since the lowest states are too close to rank with confidence. The spins lie 7.7 Å or more apart and hardly couple, so they would be paramagnetic at all but the lowest temperatures."]}, "run_times": {"this_property": ["HSE06 single point with band energies (18 atoms, 12 k-points, bands at 3 k-points, spin-polarised): 7.5 min on 16 vCPUs (Intel Xeon).", "HSE06 single point with band energies (18 atoms, 12 k-points, bands at 3 k-points, spin-polarised): 3.0 min on 32 vCPUs (Intel Xeon).", "PBEsol+U single point, 2 runs (18 atoms, 2×2×2 k-mesh, spin-polarised): 30 to 33 s each on 4 vCPUs (Intel Xeon).", "PBEsol+U search for the lowest filling of the orbitals (18 atoms, 2×2×2 k-mesh, spin-polarised, light settings): 2.5 min on 4 vCPUs (Intel Xeon).", "r²SCAN+U single point with independent-particle optics, 2 runs (18 atoms, 75 k-points, spin-polarised): 63 s (1 k-point for the optics, 63 empty bands) and 13 min (141 empty bands, k·p interpolation between the k-points) on 16 vCPUs (Intel Xeon).", "Together these used 7.6 vCPU-hours."]}}